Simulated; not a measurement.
{"material": "amorphous Ta₃₈Ga₃₇Ti₂₅ oxide", "nominal_atomic_percent": {"Ga": 12.31, "O": 66.72, "Ta": 12.65, "Ti": 8.32}, "how_its_cells_were_made": "The learned potential PET-MAD-S 1.6 cooled 6 melts of about 96 atoms (starting temperature 3900 to 4300 K) at 86 to 95 K/ps, with its pressure corrected to DFT's, to 45% of their starting temperature, and then to 300 K in a few ps. VASP, in r²SCAN+rVV10 without spin, then relaxed each glass's atoms and volume at 0 K. Springs kept the hot anions from pairing. So fast a quench leaves more disorder than a real glass has, and the composition may really crystallise or unmix.", "cell": "Number 3 of 6. One cell's values scatter about the glass's.", "atoms_in_the_cell": {"Ga": 12, "O": 64, "Ta": 12, "Ti": 8}, "structure": {"method": "A learned potential's quench, last relaxed in r²SCAN+rVV10 by our DFT code.", "cubic_cell_side_angstrom": 10.698, "positions_angstrom": {"Ga": [[6.09, 10.2, 9.23], [5.58, 1.41, 3.59], [1.18, 2.07, 5.71], [7.6, 4.53, 9.76], [7.74, 8.96, 6.54], [7.37, 4.67, 6.95], [2.58, 6.71, 2.72], [1.39, 0.55, 9.71], [10.51, 4.27, 7.81], [0.96, 7.07, 8.49], [7.17, 2.09, 0.73], [9.08, 1.23, 9.43]], "O": [[3.85, 4.08, 9.18], [3.8, 2.66, 0.99], [0.07, 1.79, 9.91], [8.71, 4.52, 8.17], [6.65, 6.37, 3.36], [5.56, 1.13, 5.42], [9.68, 0.06, 8.16], [1.68, 10.46, 8.02], [0.25, 5.92, 7.1], [0.98, 2.86, 1.63], [3.94, 7.23, 1.44], [2.15, 6.56, 4.59], [8.96, 6.92, 2.28], [1.44, 3.07, 4.15], [4.47, 7.6, 4.21], [4.6, 6.8, 9.55], [9.3, 9.54, 5.78], [8.58, 4.14, 3.1], [1.1, 7.34, 1.82], [6.19, 5.15, 8.26], [8.79, 3.29, 0.01], [7.85, 6.28, 10.23], [9.51, 7.27, 4.83], [4.99, 10.43, 3.31], [6.44, 3.25, 6.27], [9.42, 8.56, 0.46], [8.29, 1.12, 5.48], [0.76, 4.29, 9.4], [6.74, 10.28, 7.45], [8.36, 10.15, 2.92], [10.32, 8.36, 8.22], [2.51, 1.01, 2.78], [4.37, 9.56, 9.07], [2.73, 8.77, 3.26], [2.89, 1.64, 6.34], [4.93, 1.65, 7.81], [4.85, 6.81, 6.5], [1.23, 8.29, 6.12], [0.01, 2.89, 6.75], [10.37, 6.58, 9.86], [10.51, 5.11, 4.31], [8.34, 0.63, 0.37], [10.47, 4.9, 1.44], [6.77, 8.56, 5.07], [3.63, 9.53, 6.39], [6.72, 2.08, 2.44], [5.79, 0.97, 10.32], [3.72, 9.66, 1.1], [7.52, 5.77, 5.57], [6.23, 3.44, 10.43], [0.45, 0.4, 5.54], [2.7, 6.74, 7.55], [6.41, 8.81, 1.59], [2.76, 4.86, 2.51], [4.23, 2.78, 3.99], [7.76, 1.98, 8.4], [1.18, 10.24, 0.46], [3.95, 4.31, 6.57], [2.02, 7.93, 9.81], [9.86, 1.88, 3.51], [7.42, 9.16, 9.91], [3.05, 1.29, 9.41], [7.82, 7.6, 7.73], [0.24, 9.97, 3.17]], "Ta": [[3.69, 8.22, 10.38], [1.83, 10.11, 2.22], [8.47, 5.92, 3.75], [7.01, 1.42, 6.75], [10.46, 3.63, 3.09], [8.69, 7.72, 9.38], [4.36, 5.57, 8.1], [4.78, 8.8, 2.58], [2.82, 3.02, 2.63], [3.14, 7.78, 5.86], [4.5, 2.46, 9.95], [9.56, 0.13, 4.23]], "Ti": [[0.36, 6.67, 5.39], [8.06, 9.59, 1.18], [0.03, 9.87, 7.07], [4.45, 2.72, 6.0], [3.45, 0.27, 7.57], [10.33, 6.81, 1.05], [10.68, 3.53, 0.08], [6.08, 6.97, 5.01]]}}, "density": {"method": "The volume that VASP's r²SCAN+rVV10 gave after the learned potential's quench.", "known_error": "It was 4% from the measured density (root mean square) in 45 oxide glasses and dense films.", "g_per_cm3": 5.99}, "thermal_conductivity": {"method": "Calculated by the harmonic theory of Allen and Feldman, in r²SCAN+rVV10 without spin, by our plane-wave PAW DFT code. That relaxed the cell's atoms again at its volume, to 0.003 eV/Å, and found its force constants by perturbation theory, at 500 eV and Γ. They were interpolated to 4×4×4 wavevectors, with the long-ranged forces of the Born charges. A mode's diffusivity sums its couplings to the others by the heat flux, and we gave that sum's delta function a Gaussian's standard deviation of 1.2 meV, which is four spacings of the lower half of the modes. The modes have Bose–Einstein statistics, and the structure is frozen at every temperature. Anharmonicity, the long free paths of sound waves, any electrons' heat and a film's interfaces are left out.", "known_error": "It usually reads low, and it failed its check on films. For about 55 bulk oxide glasses at room temperature, it gave a median 0.8 of the measured value, and 0.65 to 1.1 for eight in ten. About a quarter of those were measured as diffusivities, which we multiplied by our own heat capacities. For 19 oxide and nitride films the median was 0.8 too, but that range was 0.5 to 1.6, and it predicted the changes between one laboratory's films no better than assuming none. In–Zn and In–Ga–Zn oxides read 0.45 to 0.75, and no oxide of Hf or Zr could be checked. Other temperatures are nearly unchecked, and the cold values can be much lower still, as Si₃N₄'s was at 100 K.", "at_300_k_w_per_m_k": 0.798, "along_x_y_and_z_at_300_k_w_per_m_k": [0.785, 0.792, 0.818], "by_temperature_w_per_m_k": {"100 K": 0.398, "150 K": 0.547, "200 K": 0.657, "250 K": 0.738, "300 K": 0.798, "400 K": 0.878, "500 K": 0.924, "600 K": 0.953}}, "dielectric_response": {"method": "Perturbation theory in r²SCAN+rVV10 by our DFT code, on a shifted 2×2×2 mesh, with the ions' part from the harmonic modes at Γ. One soft mode can dominate that part in a cell.", "known_error": "These weren't themselves checked against measurements. In 356 oxide cells both constants were a median 2% above those of a method in VASP, whose static constant erred by about 25% against measured oxides. That one was 1.6 to 1.8 times too high for five of nine films with much La or Zr, and only 0.4 to 0.6 of the four highest measured constants, those of Nb₂O₅, SrTa₂O₆, LaLuO₃ and a bismuth borate.", "electronic_dielectric_constant": 4.26, "static_dielectric_constant": 18.9, "mean_born_charges_e": {"Ga": 3.28, "O": -2.37, "Ta": 6.15, "Ti": 4.81}}, "run_times": ["r²SCAN+rVV10 relaxation, perturbation theory with a field and Allen–Feldman sums in our DFT code (96 atoms): 473 s on 16 vCPUs (AMD EPYC)."]}